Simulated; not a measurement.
{"formula": "Nb3Fe3N", "space_group": "Fd-3m", "property": "phonon-limited electrical resistivity", "method": {"name": "An attempt at harmonic phonons and their coupling to the electrons by linear response in r²SCAN, without spin–orbit coupling, and then at the Boltzmann equation, whose result our own script scales to the converged plasma energy", "program": "dft", "known_error": "In our tests it gave 0.35 to 1.6 times the measured resistivities of 37 compounds, and typically 0.85 times."}, "notes": ["The DFT code relaxed the crystal again in r²SCAN, where its volume is 6.3% smaller and its atoms move by up to 0.11 Å. Linear response gave its harmonic phonons and their coupling to the electrons, on a mesh that stands for a supercell 11 Å wide. The electrons' smearing of 0.4 eV, with which the phonons were calculated, can hide a weak charge-density wave. For the sums over the Fermi surface, the phonons and their coupling were interpolated onto a much denser mesh.", "The remaining notes are on the crystal's structure and ground state.", "r²SCAN can give a metal moments that are too large, or that the real one lacks, and can choose the wrong order."], "caution": "Some of these results are doubtful; see the notes after them.", "values": {"resistivity_300K_microohm_cm": null}, "structure": {"origin_choice": 2, "cell": {"a": 11.442}, "sites": [["Nb", "48f", 0.4348, 0.125, 0.125], ["Fe", "16c", 0, 0, 0], ["Fe", "32e", 0.2048, 0.2048, 0.2048], ["N", "16d", 0.5, 0.5, 0.5]], "relaxed_in": "r²SCAN", "starting_structure": "a calculated one from the Materials Project"}, "ground_state": {"method": "r²SCAN", "program": "dft", "energy_above_hull_meV_per_atom": 0, "magnetic_order": "ferromagnetic"}, "notes_on_the_results": {"notes": ["No value is given. The ground state has moments, which a run in PBEsol didn't keep, and this calculation is of the crystal without them.", "Its Fermi surface has features that are too fine for the mesh. There were 2 runs, in which the phonons' mesh, the k-points and the Fermi surface's mesh stood for supercells of the following widths. At 11, 34 and 90 Å, the Fermi surface wasn't well resolved, and λ was 0.58. At 11, 34 and 134 Å, the same happened. No larger mesh was tried, by our limits on a calculation's memory and time. The run's numbers follow all the same. They may be far off.", "By the Boltzmann equation, phonons give a perfect crystal 168 μΩ cm at 300 K.", "Carriers, in r²SCAN: a plasma energy of 1.91 eV, 0.77 states per eV per atom at the Fermi level, and a root mean square speed of 0.15 × 10⁶ m/s.", "Scattering: λ = 0.58, and λ_tr = 0.64 with each collision counted by how much it turns the current. Half of λ_tr comes from phonons under 20.0 meV. The lifetime, by Drude's formula, is 8.00 fs.", "In μΩ cm, the resistivity is 1207 λ_tr over the square of the plasma energy in eV, times 0.92 for how fully 300 K excites the phonons, and times 0.86 for the rest: the current favours the states that scatter least, and the bands change within kT of the Fermi level. With only the temperature and the phonons' excitation changed, as in Ziman's formula, it rises by 0.382% per K at 300 K, and falls to 21.3 μΩ cm at 77 K, where that formula errs high. Half of the resistivity at 77 K comes from phonons under 17.6 meV.", "The mean free path, weighted by the current, is 1.80 nm. That is so short that a real crystal's resistivity would begin to saturate, below this value. A square wire 8 nm wide along an edge of the cubic cell would have 195 μΩ cm, if its walls scatter every electron diffusely. Wires in other directions may differ: in our two tests on cubic metals, they gave up to 7% more in NiAl, and about twice as much in ReO₃.", "By Drude's formula, the resistivity is scaled from the plasma energy on the Fermi surface's mesh to the converged one. The mean free path isn't scaled, and its change with the mesh isn't given. With an eighth of the points on the mesh for the Fermi surface, the resistivity comes out within 1%, and the wire's differs by under 1%. The density of states on the mesh for the Fermi surface is 16% above the converged one, so λ is probably about as much too high. The figure that is given for the states at the Fermi level is the converged one, and not the mesh's. These numbers are from the run at 11, 34 and 134 Å. At q = (0.5, 0.5, 0.5) in the reciprocal axes of the cell that is given, where a distortion would double the primitive cell, the phonons are merely interpolated, so an instability there could be missed."]}, "run_times": {"this_property": ["r²SCAN single point, 2 runs (28 atoms): 26 s (7×7×7 k-mesh) and 27 s (3×3×3 k-mesh) on 4 vCPUs.", "r²SCAN relaxation (28 atoms, 5×5×5 k-mesh, 6 steps): 17 s on 16 vCPUs (AMD EPYC).", "r²SCAN DFPT electron–phonon coupling with its ground state, Boltzmann resistivity and Eliashberg equations, 2 runs (28 atoms, 108 k-points, 4-point q-mesh): 77 min (2,048-point fine k- and q-mesh) and 2.9 h (6,912-point fine k- and q-mesh) on 60 vCPUs.", "Together these used 249 vCPU-hours."]}}